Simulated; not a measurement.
{"formula": "Pd12Sn3Sb", "space_group": "P4/mmm", "property": "relaxed structure and formation energy", "method": {"name": "r²SCAN", "program": "dft", "known_error": "On alloys and other crystals with few anions or none in our tests, it missed measured formation enthalpies by 0.05 eV per atom and volumes by 1.5% on average. Its competing phases and elements may have used any of our builds. Put on one zero, their energies agreed within 0.13 meV per atom in nine of ten, but about one magnetic run in fifty ended in another state."}, "notes": ["A learned potential took the relaxation's first steps, and DFT finished it. No distortion of lower symmetry was looked for, except any that an order of spins or orbitals brings, so the crystal may be unstable against one.", "The values with spin–orbit coupling rest on a further run, with no atom moved. All the others leave it out.", "The hull is built from a list of measured and predicted phases of these elements, in the same method. Most of those were relaxed by a learned potential and then loosely by DFT, which in a few left the potential's cell as it was.", "In our tests the cohesive energies of 22 transition metals missed by 0.4 eV per atom on average, and a compound carries its elements' errors in proportion.", "The states at the Fermi level are averaged over about 0.1 eV.", "A label such as Pd1 counts that element's sites, in the structure's order.", "The formation energy is relative to fcc Pd (ferromagnetic in r²SCAN, unlike the real metal; the moments lower that metal by about 10 meV per Pd atom), grey Sn and rhombohedral Sb.", "Our list of phases has no other structure of this formula, so none was compared.", "r²SCAN puts grey tin, the reference for Sn, about 0.1 eV per atom too far below white tin, the metal (against the real difference in Mehl et al., arXiv:2010.07168). So a metal's formation energy can be about 0.1 eV too high for each Sn atom, as our fit to measured intermetallics also finds, with a wide scatter. That changes its energy above the hull only where elemental Sn is a competing phase."], "values": {"formation_energy_eV_per_atom": -0.471, "energy_above_hull_meV_per_atom": 11, "cohesive_energy_eV_per_atom": 4.32, "band_gap_eV": 0.0, "states_at_fermi_level_per_eV_per_atom": 0.21, "unenhanced_sommerfeld_coefficient_mJ_per_K2_per_mol_of_atoms": 0.5, "density_g_per_cm3": 11.34, "volume_Å3_per_atom": 16.07, "magnetic_order": "none", "formation_energy_with_spin_orbit_eV_per_atom": -0.465, "band_gap_with_spin_orbit_eV": 0.0, "states_at_fermi_level_with_spin_orbit_per_eV_per_atom": 0.22, "dimensions_of_bonding": 3, "is_polar": false, "nearest_neighbours_Å": {"Pd–Sn": 2.81, "Pd–Pd": 2.82, "Pd–Sb": 2.83}, "neighbours": {"Pd1, Pd3 and Pd4": "8 Pd at 2.82 to 2.84 Å and 4 Sn at 2.81 to 2.83 Å [cuboctahedron]", "Pd2": "8 Pd at 2.83 Å and 4 Sb at 2.83 Å [cuboctahedron]", "Pd5": "8 Pd (2 at 2.82 and 6 at 2.83 Å), 2 Sb at 2.83 Å and 2 Sn at 2.85 Å [cuboctahedron]", "Sn1 and Sn2": "12 Pd at 2.81 to 2.85 Å [cuboctahedron]", "Sb": "12 Pd at 2.83 Å [cuboctahedron]"}, "shortest_distances_of_other_pairs_Å": {"Sn–Sn": 3.97}, "lowest_mixture_of_other_formulas": [{"formula": "Pd3Sn", "space_group": "Pm-3m", "share_of_atoms": 0.75, "formation_energy_eV_per_atom": -0.5, "structure_is_from": "the Materials Project"}, {"formula": "Pd20Sb7", "space_group": "R-3", "share_of_atoms": 0.225, "formation_energy_eV_per_atom": -0.439, "structure_is_from": "the Materials Project"}, {"formula": "Pd5Sb", "space_group": "C2/m", "share_of_atoms": 0.025, "formation_energy_eV_per_atom": -0.315, "structure_is_by_analogy": true}], "energy_above_that_mixture_meV_per_atom": 11}, "structure": {"cell": {"a": 4.008, "c": 15.999}, "sites": [["Pd", "1a", 0, 0, 0], ["Pd", "1b", 0, 0, 0.5], ["Pd", "2g", 0, 0, 0.2507], ["Pd", "4i", 0, 0.5, 0.125], ["Pd", "4i", 0, 0.5, 0.3749], ["Sn", "1c", 0.5, 0.5, 0], ["Sn", "2h", 0.5, 0.5, 0.2481], ["Sb", "1d", 0.5, 0.5, 0.5]], "relaxed_in": "r²SCAN", "before_relaxation": {"source": "a calculated one from the Alexandria database", "space_group": "P4/mmm", "cell": {"a": 4.044, "c": 16.154}, "sites": [["Pd", "1a", 0, 0, 0], ["Pd", "1b", 0, 0, 0.5], ["Pd", "2g", 0, 0, 0.2508], ["Pd", "4i", 0, 0.5, 0.1251], ["Pd", "4i", 0, 0.5, 0.3751], ["Sn", "1c", 0.5, 0.5, 0], ["Sn", "2h", 0.5, 0.5, 0.2482], ["Sb", "1d", 0.5, 0.5, 0.5]]}}, "notes_on_the_results": {"notes": ["The relaxed crystal is itself among the listed phases, one from Alexandria.", "No lower state came from starting with parallel spins."]}, "run_times": {"relaxation_and_ground_state": ["The learned potential PET-MAD, first guess at the structure, which DFT may not use (16 atoms): 12 s on 4 vCPUs (AMD EPYC).", "r²SCAN single point, 4 runs (16 atoms): from 21 s (144 k-points, light settings) to 49 s (144 k-points, spin-polarised, light settings) on 4 vCPUs (Intel Xeon), summing to 2.1 min.", "r²SCAN single point (16 atoms, 864 k-points): 29 s on 16 vCPUs (Intel Xeon).", "r²SCAN relaxation (16 atoms, 243 k-points, 5 steps): 8 s on 16 vCPUs (AMD EPYC).", "r²SCAN single point with band energies (16 atoms, 196 k-points, bands at 103 k-points): 15 s on 16 vCPUs (AMD EPYC).", "r²SCAN single point with density of states (16 atoms, 98 k-points, 784-point k-mesh for the density of states): 10 s on 16 vCPUs (AMD EPYC).", "r²SCAN+SOC single point with density of states (16 atoms, 98 k-points, 784-point k-mesh for the density of states): 52 s on 16 vCPUs (AMD EPYC).", "Together these used 40 vCPU-minutes."]}}